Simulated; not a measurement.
{"formula": "Ba3WO6", "space_group": "Fm-3m", "property": "infrared spectrum", "method": {"name": "r²SCAN, from the harmonic vibrations at Γ and the Born charges", "program": "dft", "known_error": "In our tests of r²SCAN on 200 measured infrared and Raman lines of 41 crystals, half of the frequencies were within 1.6% and nine in ten within 7%, soft ones worst, but no intensity was compared with a measurement."}, "notes": ["By symmetry, the optical modes are A1g + Eg + 2T2g, seen in Raman spectra alone; 4T1u, seen in infrared spectra alone; and T1g + T2u, seen in neither.", "The lines are at their harmonic, transverse frequencies, and a negative one is imaginary. Stability away from Γ wasn't calculated. Intensities are areas, averaged over directions and for a mole of the formula as it's written. A relative one has the largest as 100, and is null where symmetry forbids the line. Only the main shares of the kinetic energy are given. A line with no motion named may still stretch bonds.", "The values leave out spin–orbit coupling.", "The remaining notes are on the crystal's structure and ground state.", "A real form can lie above another if it is made at high pressure or temperature. DFT can also misrank two forms, as r²SCAN puts rutile above anatase, and hcp Co above bcc.", "In a wide-gap oxide of Ti, V, Nb, Ta, Mo or W, the gap in r²SCAN is typically 0 to 15% below the measured edge of absorption, by our tests."], "caution": "Some of these results are doubtful; see the notes after them.", "structure": {"cell": {"a": 8.853}, "sites": [["Ba", "4a", 0, 0, 0], ["Ba", "8c", 0.25, 0.25, 0.25], ["W", "4b", 0.5, 0.5, 0.5], ["O", "24e", 0.2831, 0, 0]], "relaxed_in": "r²SCAN", "starting_structure": "a calculated one from the Materials Project"}, "values": {"infrared_active_lines": 4, "strongest_line_cm-1": null, "as_calculated_for_the_unstable_structure": {"strongest_line_cm-1": 569, "its_intensity_km_per_mol": 6408, "total_intensity_km_per_mol": 11791, "highest_polar_longitudinal_frequency_cm-1": 722, "lines": [{"frequency_cm-1": -173, "symmetry": "T1g", "relative_intensity": null, "raman_active": false, "kinetic_energy": "O 100%", "motion": "turns WO₆ groups"}, {"frequency_cm-1": -68, "symmetry": "T1u", "relative_intensity": 39, "raman_active": false, "kinetic_energy": "Ba 46%, O 42%"}, {"frequency_cm-1": -63, "symmetry": "T2u", "relative_intensity": null, "raman_active": false, "kinetic_energy": "O 100%", "motion": "bends WO₆ groups"}, {"frequency_cm-1": 49, "symmetry": "T2g", "relative_intensity": null, "raman_active": true, "kinetic_energy": "Ba 99%"}, {"frequency_cm-1": 136, "symmetry": "T1u", "relative_intensity": 17, "raman_active": false, "kinetic_energy": "Ba 81%, O 19%"}, {"frequency_cm-1": 243, "symmetry": "T1u", "relative_intensity": 29, "raman_active": false, "kinetic_energy": "W 58%, O 29%", "motion": "bends WO₆ groups"}, {"frequency_cm-1": 373, "symmetry": "T2g", "relative_intensity": null, "raman_active": true, "kinetic_energy": "O 99%", "motion": "bends WO₆ groups"}, {"frequency_cm-1": 569, "symmetry": "T1u", "relative_intensity": 100, "raman_active": false, "kinetic_energy": "O 96%", "motion": "stretches W–O antisymmetrically"}, {"frequency_cm-1": 601, "symmetry": "Eg", "relative_intensity": null, "raman_active": true, "kinetic_energy": "O 100%", "motion": "stretches W–O antisymmetrically"}, {"frequency_cm-1": 850, "symmetry": "A1g", "relative_intensity": null, "raman_active": true, "kinetic_energy": "O 100%", "motion": "stretches W–O symmetrically"}]}}, "ground_state": {"method": "r²SCAN", "program": "dft", "energy_above_hull_meV_per_atom": 106, "magnetic_order": "none"}, "notes_on_the_results": {"notes": ["No line or strength counts as a value, since the structure is unstable.", "The Born charges, as means over directions and each element's atoms, are 2.96 for Ba, 7.52 for W and −2.73 for O.", "An imaginary frequency means that in r²SCAN the crystal would distort along that vibration. Moving the atoms along the vibration at 173i cm⁻¹ would lower the space group to I4/m, R-3 or C2/m, or further, depending on how its components are combined.", "The remaining notes are on the crystal's structure and ground state.", "The crystal lies 106 meV per atom above another structure of this formula, one built by analogy with a form of Sr₃WO₆, in space group P1."]}, "run_times": {"this_property": ["r²SCAN DFPT Γ-point phonons, permittivity and Born charges with their ground state (10 atoms, 4×4×4 k-mesh, 4×4×4 k-mesh for the field's response in a reduced basis): 3.0 min on 4 vCPUs (AMD EPYC)."]}}